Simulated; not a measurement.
{"formula": "Zr6IrIn", "space_group": "R-3", "property": "plasma frequency and Fermi velocity", "method": {"name": "r²SCAN", "program": "The DFT code and BoltzTraP2 26.3.1", "known_error": "In our tests on 28 metals, its plasma frequencies missed the measured ones by 13% in the median and were mostly too high, most of all in the magnets Fe and FeSn, at 1.7 and 2.6 times the measured."}, "notes": ["BoltzTraP2 interpolated the bands from 586 irreducible k-points. The sums over the Fermi surface are at 300 K, without spin–orbit coupling. The plasma frequency is Drude's, unscreened. All electrons are taken to have one mean free path λ, which isn't calculated. Correlations that make electrons heavier are left out."], "structure": {"cell": {"a": 8.136, "c": 8.981}, "sites": [["Zr", "18f", 0.0125, 0.2427, 0.2235], ["Ir", "3a", 0, 0, 0], ["In", "3b", 0, 0, 0.5]], "relaxed_in": "r²SCAN", "starting_structure": "a calculated one from the Alexandria database"}, "values": {"plasma_frequency_eV": 3.06, "rms_fermi_velocity_1e5_m_per_s": 2.74, "resistivity_times_mean_free_path_1e-16_ohm_m2": 15.8, "lowest_plasma_frequency_eV": 2.73, "highest_plasma_frequency_eV": 3.21, "resistivity_times_mean_free_path_along_best_axis_1e-16_ohm_m2": 14.6, "resistivity_times_mean_free_path_along_worst_axis_1e-16_ohm_m2": 19.1}, "ground_state": {"method": "r²SCAN", "program": "dft", "energy_above_hull_meV_per_atom": 66, "magnetic_order": "none"}, "notes_on_the_results": {"notes": ["The plasma frequency is 3.21 eV in the ab plane and 2.73 along c, with a root mean square of 3.06. On their own k-mesh, these sums have 1.02 states per eV and atom at the Fermi level.", "The resistivity times λ is 14.6 × 10⁻¹⁶ Ω m² in the ab plane and 19.1 along c, with a harmonic mean of 15.8."]}, "run_times": {"this_property": ["r²SCAN single point with band energies (8 atoms, 250 k-points, bands at 78 k-points): 18 s on 4 vCPUs (AMD EPYC).", "r²SCAN single point with band energies, 4 runs (8 atoms, 250 k-points): from 11 s (bands at 222 k-points) to 17 s (bands at 586 k-points) on 16 vCPUs (AMD EPYC), summing to 59 s.", "BoltzTraP2, band interpolation and Boltzmann transport, 3 runs (8 atoms, 6 bands): from 3 s (78 irreducible k-points) to 4 s (586 irreducible k-points) on 4 vCPUs (AMD EPYC), summing to 10 s.", "Together these used 18 vCPU-minutes."]}}